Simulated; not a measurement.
{"formula": "SrSiP2", "space_group": "I-42d", "property": "elastic stiffness", "method": {"name": "r²SCAN, from the stresses under strains of about 1% with the atoms relaxed, at 0 K", "program": "dft", "known_error": "In our tests of r²SCAN on semiconductors and insulators without moments, the bulk modulus was typically 6% from the measured one (167 crystals), and the shear modulus 4%, mostly too high (57)."}, "notes": ["The constants are the independent ones, in Voigt's notation, with x along a and y in the plane of a and b.", "The first three moduli are a polycrystal's, as Hill's means of Reuss's and Voigt's bounds, and they give the sound speeds and the Debye temperature. The hydrostatic bulk modulus is a single crystal's, in the limit of zero pressure. The minimum conductivity is Cahill's estimate of what vibrations alone would carry in the same solid fully disordered, at high temperature, and isn't the crystal's.", "An elastically stable crystal can still have unstable vibrations.", "The remaining notes are on the crystal's structure and ground state.", "The gap in r²SCAN is typically 20 to 30% too narrow, by our tests."], "values": {"bulk_modulus_GPa": 60.2, "shear_modulus_GPa": 29.4, "young_modulus_GPa": 76.0, "poisson_ratio": 0.29, "elastically_stable": true, "elastic_constants_GPa": {"C11": 144, "C12": 53.6, "C13": 38.0, "C33": 58.2, "C44": 29.9, "C66": 23.2}, "density_g_per_cm3": 3.21, "hydrostatic_bulk_modulus_GPa": 53.2, "bulk_modulus_bounds_GPa": [53.2, 67.2], "shear_modulus_bounds_GPa": [27.9, 31.0], "universal_anisotropy_index": 0.81, "bulk_over_shear_modulus": 2.04, "young_moduli_along_x_y_z_GPa": [112, 112, 43.6], "linear_compressibilities_along_x_y_z_per_TPa": [2.35, 2.35, 14.1], "longitudinal_sound_speed_km_per_s": 5.57, "transverse_sound_speed_km_per_s": 3.03, "mean_sound_speed_km_per_s": 3.38, "debye_temperature_K": 354, "minimum_lattice_thermal_conductivity_W_per_m_K": 0.8}, "structure": {"cell": {"a": 6.85, "c": 7.84}, "sites": [["Sr", "4a", 0, 0, 0], ["Si", "4b", 0, 0, 0.5], ["P", "8d", 0.3424, 0.25, 0.125]], "relaxed_in": "r²SCAN", "starting_structure": "a calculated one from the Alexandria database"}, "ground_state": {"method": "r²SCAN", "program": "dft", "energy_above_hull_meV_per_atom": 15, "magnetic_order": "none"}, "notes_on_the_results": {"notes": ["The remaining notes are on the crystal's structure and ground state.", "The crystal lies 15 meV per atom above another structure of this formula, one from Alexandria in space group C2/c."]}, "run_times": {"this_property": ["r²SCAN relaxation in a fixed cell for the elastic constants, 2 runs (8 atoms, 5×5×5 k-mesh, 5 steps): 10 to 12 s each on 16 vCPUs (AMD EPYC).", "r²SCAN relaxation in a fixed cell for the elastic constants, 3 runs (8 atoms, 5×5×5 k-mesh): from 10 s (1 step) to 24 s (4 steps) on 4 vCPUs (AMD EPYC), summing to 57 s.", "Together these used 9.7 vCPU-minutes."]}}